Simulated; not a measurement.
{"formula": "RbTaBr6", "space_group": "F-43m", "property": "electric field gradients and quadrupole couplings", "method": {"name": "r²SCAN+rVV10", "program": "dft", "known_error": "In our tests on 74 crystals, 83 quadrupole couplings of various elements lay typically 10% from the measured ones, and within 25% four times in five, though small ones can be far off."}, "notes": ["The gradients are for atoms at rest. Vzz is the tensor's principal value of largest size. A coupling is the size of eQVzz/h, for the isotope's tabulated quadrupole moment Q (Stone, IAEA, INDC(NDS)-0833, 2021).", "Spin–orbit coupling is left out, which can move the gradients at and beside Ta. In our tests it moved some heavy elements' by next to nothing, and Bi's in Bi₂Se₃ by over half.", "The remaining notes are on the crystal's structure and ground state.", "The gap of a halide in r²SCAN+rVV10 is typically 25 to 35% too narrow, by our tests.", "With spin–orbit coupling a gap in r²SCAN+rVV10 is usually too narrow, so it needn't be nearer the real one than the gap without."], "values": {"sites": {"Rb": {"Vzz_1e21_V_per_m2": 0.0}, "Ta": {"Vzz_1e21_V_per_m2": 0.0}, "Br": {"Vzz_1e21_V_per_m2": 19.5, "asymmetry": 0.34, "Vzz_axis": "along ⟨100⟩ (towards a neighbouring Ta)", "isotope": "79Br", "quadrupole_coupling_size_MHz": 145, "highest_NQR_line_MHz": 74.0}}}, "structure": {"cell": {"a": 10.421}, "sites": [["Rb", "4a", 0, 0, 0], ["Ta", "4c", 0.25, 0.25, 0.25], ["Br", "24g", 0.0084, 0.25, 0.25]], "relaxed_in": "r²SCAN+rVV10", "starting_structure": "a calculated one, made by putting other elements into a structure from the Materials Project or the Crystallography Open Database and relaxing it with the learned potential PET-OMat"}, "ground_state": {"method": "r²SCAN+rVV10", "program": "dft", "energy_above_hull_meV_per_atom": 27, "magnetic_order": "none"}, "notes_on_the_results": {"notes": ["By Löwdin's projections, Br's p orbital along the axis of Vzz holds 1.66 electrons, and the two across it 1.84 each on average. These counts move charge from anions to cations, so they compare only between sites with like neighbours, and to about 0.03 electron. In our tests an imbalance of under 0.2 electron followed the gradient poorly.", "The remaining notes are on the crystal's structure and ground state.", "The crystal lies 27 meV per atom above another structure of this formula, one from OQMD in space group C2/c."]}, "run_times": {"this_property": ["r²SCAN+rVV10 single point with electric field gradients (8 atoms, 5×5×5 k-mesh): 20 s on 4 vCPUs (Intel Xeon).", "r²SCAN+rVV10 single point (8 atoms, 5×5×5 k-mesh): 8 s on 4 vCPUs (AMD EPYC).", "Together these used 1.9 vCPU-minutes."]}}